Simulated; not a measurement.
{"formula": "Y5RuCu4", "space_group": "P4/mmm", "property": "Mössbauer parameters", "of": {"nucleus": "99Ru"}, "method": {"name": "r²SCAN", "program": "dft", "known_error": "In our tests its isomer shifts missed 11 measured ones by 0.06 mm/s on average, of a range of 1.9."}, "notes": ["The parameters are for atoms at rest. Velocities are for the γ ray of 89.4 keV. The coupling is eQVzz, for the excited level's tabulated quadrupole moment Q of +231 mb (Stone, IAEA, INDC(NDS)-0833, 2021).", "The isomer shift is against Ru metal, from the density at the nucleus by a straight line that is fitted to the measured shifts of 11 sites. Four of those are complex ions, which we calculated in salts of our own choice. We haven't compared this nucleus's calculated couplings with measured ones."], "caution": "Some of these results are doubtful; see the notes after them.", "structure": {"cell": {"a": 3.443, "c": 17.334}, "sites": [["Y", "1a", 0, 0, 0], ["Y", "2g", 0, 0, 0.2009], ["Y", "2g", 0, 0, 0.4045], ["Ru", "1d", 0.5, 0.5, 0.5], ["Cu", "2h", 0.5, 0.5, 0.0992], ["Cu", "2h", 0.5, 0.5, 0.3011]], "relaxed_in": "r²SCAN", "starting_structure": "a calculated one from the Alexandria database"}, "values": {"sites": {"Ru": {"isomer_shift_mm_per_s": -0.12, "quadrupole_coupling_mm_per_s": 0.21, "Vzz_1e21_V_per_m2": 2.66, "asymmetry": 0, "Vzz_axis": "along c"}}}, "ground_state": {"method": "r²SCAN", "program": "dft", "energy_above_hull_meV_per_atom": 14, "magnetic_order": "none"}, "notes_on_the_results": {"notes": ["At Ru, a coarser mesh of k-points changes the quadrupole coupling by 0.02 mm/s.", "By Löwdin's projections, Ru's d orbitals hold 7.55 electrons, and dxy + dx²−y² − (dxz + dyz)/2 − dz² is −0.10, with z along the axis of Vzz. These counts move charge from anions to cations, so they compare only between sites with like neighbours, and to about 0.03 electron. A positive imbalance makes Vzz more positive, but uneven p orbitals, which aren't counted, often outweigh it."]}, "run_times": {"this_property": ["r²SCAN single point with electric field gradients (10 atoms, 1,944 k-points): 21 s on 16 vCPUs (AMD EPYC).", "r²SCAN single point with electric field gradients (10 atoms, 900 k-points): 41 s on 4 vCPUs (AMD EPYC).", "r²SCAN single point (10 atoms, 392 k-points): 35 s on 4 vCPUs (AMD EPYC).", "Together these used 11 vCPU-minutes."]}}